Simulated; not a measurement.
{"formula": "RbTl2Br4", "space_group": "P2/m", "property": "magnetic ground state among collinear orders", "method": {"name": "r²SCAN+rVV10", "program": "dft", "known_error": "On insulators without a U in our tests, it told rightly whether a magnet has a net moment or is an antiferromagnet in 124 of 135, missed measured ordered moments by 0.4 μB on average, and gave an order to 9 of 22 that really have none. Its competing phases and elements may have used any of our builds. Put on one zero, their energies agreed within 0.13 meV per atom in nine of ten, but about one magnetic run in fifty ended in another state."}, "notes": ["The moments are spins alone, and a site's is that within a sphere whose radius is about 0.4 of its atom's shortest bond.", "A label such as Tl1 counts that element's sites, in the structure's order.", "The values with spin–orbit coupling rest on a further run, with no atom moved and the spins started along c. All the others leave it out."], "caution": "Some of these results are doubtful; see the notes after them.", "structure": {"cell": {"a": 7.946, "b": 4.64, "c": 8.414, "beta": 108.52}, "sites": [["Rb", "1a", 0, 0, 0], ["Tl", "1f", 0, 0.5, 0.5], ["Tl", "1g", 0.5, 0, 0.5], ["Br", "2m", 0.2026, 0, 0.6978], ["Br", "2n", 0.2299, 0.5, 0.2791]], "relaxed_in": "r²SCAN+rVV10", "starting_structure": "a calculated one from the Alexandria database"}, "values": {"magnetic_order": "antiferromagnetic", "kind_of_order_is_decided_in_this_method": true, "net_moment_μB_per_formula_unit": 0.0, "site_moments_μB": {"Tl1": [0.19, -0.19], "Br2": [0.07, -0.07]}, "with_spin_orbit": {"sizes_of_spin_moments_μB": {"Tl": {"from": 0.0, "to": 0.19}}}, "without_it_on_the_same_k_points": {"sizes_of_spin_moments_μB": {"Tl": {"from": 0.0, "to": 0.19}}}, "list_of_orders": [{"order": "spins opposed in all of the Tl1–Tl1 pairs at 4.64 Å and none at 7.95 Å", "energy_meV_per_magnetic_atom": -15.4}, {"order": "the ground state's order (spins opposed in all of the Tl1–Tl1 pairs at 4.64 Å and all at 7.95 Å)", "energy_meV_per_magnetic_atom": -14.1}, {"order": "no moments", "energy_meV_per_magnetic_atom": 0}]}, "ground_state": {"method": "r²SCAN+rVV10", "program": "dft", "energy_above_hull_meV_per_atom": 121}, "notes_on_the_results": {"notes": ["By their coarse meshes of k-points, the list's energies can be several meV off.", "Spins are opposed in all of the Tl1–Tl1 pairs at 4.64 Å. The spins form alternating (1 1 −1) layers, 3.8 Å apart.", "This is the lowest state found from 31 collinear starts. The list's distances and energies, per magnetic atom, are from rougher runs with fewer k-points, on one structure close to the final one. With the two compared states relaxed and with the full k-points, this state lies 6.9 meV per magnetic atom below parallel spins. The order that is lowest in the list has no final run to set against this one, so the pattern of the opposed spins is in doubt. The atoms that count as magnetic here are half of the Tl.", "In r²SCAN+rVV10, a gap as narrow as this crystal's is often half the real one, or less.", "By the formula's charges, its Tl has a partly filled s shell, so in the real crystal those ions may split into two valences, and have no moments. In our tests the lowest forms of BaBiO₃, SrBiO₃ and BiO₂ had two Bi sites and no moments."]}}